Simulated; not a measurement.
{"material": "amorphous SiO₂/largely crystalline HfO₂ with an oxide layer of 50% Be and 50% Ge", "family": "dipole layers between amorphous silica and largely crystalline hafnia", "design": {"dopant": "Be", "codopant": "Ge", "share": 50}, "added_cations_1e14_per_cm2": {"Be": 3.63, "Ge": 3.63}, "method": "Learned potentials made this structure. NEP89 quenched the two films, and PET-MAD relaxed them, and then, with every mass set to 25 u, melted the middle of the stack at 5000 K, held it at 3200 K for 4.5 ps, cooled it to 1400 K in 9 ps and then to 100 K, and relaxed it. r²SCAN at 500 eV (PAW, Γ point, dipole correction) then relaxed it for up to 12 steps, towards 0.12 eV/Å. Atoms tagged 0 stayed where the potentials put them, and those tagged 2 moved as one body. The undoped stacks' and crystalline oxides' values were calculated beforehand in the DFT code, with the same PAW files. A threshold shift is the vacuum step of a blank, which is the same stack with a layer of HfO₂, less this stack's.", "check_against_measurements": "This method missed its check: for six elements, differences between mean shifts were 0.32 V off, where 0.25 was allowed and predicting no change gives 0.44. That supports a large change's direction, and not its size. The other quantities are unchecked. No measured shift was compared for Be. No measured shift was compared for Ge.", "limits": "There is no silicon channel, gate metal or fixed charge, and the layer was put at the interface by hand. The potentials have no explicit long-range electrostatics. PET-MAD's energies favour large dipoles more than r²SCAN's do, so it probably exaggerates differences between layers. The slab's free faces can set its gap. The melt's height is fixed by an assumed volume for each oxide, which the added thickness mostly repeats.", "note": "This is one small glass. Its step scatters from glass to glass by 0.6 to 1.2 V, depending on the layer, so only the mean of many is a prediction. A state's shares are as the DFT code divides it among the atoms, and another division would give other shares.", "zero_of_the_shifts": "The blank only adds HfO₂ to HfO₂, which should shift nothing, yet its vacuum step lies 0.26 ± 0.05 V from that of the stack with no layer, for an unknown cause. So the zero of these shifts is unsure by about that much, and those from the blank were mostly more negative than the measured ones.", "threshold_shift_of_all_cells_V": {"mean": 0.158, "standard_error": 0.072, "cells": 126, "mean_from_the_stack_with_no_layer": 0.423}, "r2SCAN": {"vacuum_step_hafnia_less_silica_eV": -4.605, "slab_gap_eV": 1.228, "highest_filled_state_shares": {"O": 0.92, "Si": 0.02, "Hf": 0.0, "Ge": 0.0, "Be": 0.06}, "lowest_empty_state_shares": {"O": 0.4, "Si": 0.0, "Hf": 0.6, "Ge": 0.0, "Be": 0.0}, "threshold_shift_V": 2.925, "largest_force_left_eV_per_angstrom": 1.733, "dopants": {"Be": {"effective_coordination_number": 2.66, "oxygen_bond_angstrom": 1.542, "share_of_its_oxygens_on_Si": 0.9, "share_of_its_oxygens_on_Hf": 0.1}, "Ge": {"effective_coordination_number": 4.16, "oxygen_bond_angstrom": 1.786, "share_of_its_oxygens_on_Si": 0.29, "share_of_its_oxygens_on_Hf": 0.57}}, "Si_O_Si_bridges": 38, "oxygens_on_one_Si": 20, "O_O_bonds": 0}, "structure_from_the_learned_potentials": {"cell_angstrom": [10.5, 10.5, 28.0], "elements": "O O Si O O Si O Si Si O O O Si O O O O O O O O O O Si O O O O O Si Si O Si Si O O O O Si O O O O Si Si O Si Si Si O O Si Si O Si O O O Si O O O Si O Si O O Si O O O Si O O Hf O O O Hf O Hf O O O O O O Hf O O Hf O O O O O Hf O Hf O Hf O Hf O Hf Hf O Hf Hf Hf O Hf O O Hf O O Hf O Hf O Hf O O O O O O O O Hf Hf O Hf O O O O Hf O Hf O O O O O Ge O O Ge Be Ge Be Be O O Ge O O Be O O O O", "tags": "10111001000001111011110001100110010111100010001010000010110100100001101012122121121112211211112112221122221222212121212211221221111211122221121211111111111111111111", "positions_angstrom": [[7.187, 8.775, 11.395], [4.267, 9.809, 8.644], [0.97, 10.399, 11.225], [7.917, 2.825, 14.403], [10.308, 3.282, 13.518], [1.011, 0.326, 6.597], [6.202, 9.382, 6.724], [9.063, 2.223, 13.428], [4.406, 6.244, 7.065], [1.91, 1.123, 5.495], [3.037, 5.492, 7.456], [6.726, 3.792, 5.036], [10.164, 8.204, 6.484], [1.142, 6.51, 9.778], [9.372, 0.723, 14.195], [1.637, 1.092, 12.036], [10.32, 3.187, 10.501], [7.624, 4.59, 7.454], [1.973, 9.529, 10.287], [6.48, 8.792, 13.977], [5.558, 4.808, 12.095], [3.01, 1.34, 9.815], [8.337, 10.475, 7.714], [10.288, 6.881, 9.025], [7.386, 8.302, 8.762], [2.013, 4.134, 9.26], [0.314, 9.334, 12.335], [5.408, 3.419, 7.318], [9.9, 5.67, 8.019], [4.914, 0.837, 13.639], [5.902, 8.797, 12.445], [10.489, 1.35, 7.302], [3.357, 1.663, 6.022], [1.968, 5.27, 10.445], [8.288, 2.269, 6.382], [0.8, 4.986, 11.754], [3.294, 5.829, 11.058], [1.878, 4.792, 14.325], [7.641, 7.714, 10.233], [9.252, 4.658, 5.532], [2.946, 2.609, 7.303], [0.332, 9.541, 5.871], [5.225, 10.332, 12.427], [2.288, 4.052, 7.631], [7.985, 3.82, 6.064], [8.599, 2.178, 9.018], [9.423, 1.896, 10.432], [4.647, 9.438, 7.103], [2.82, 10.412, 9.173], [0.233, 6.815, 5.849], [1.908, 10.267, 7.821], [6.268, 4.406, 8.307], [8.918, 1.454, 7.62], [4.84, 5.424, 5.7], [6.067, 6.076, 15.626], [10.433, 8.205, 8.098], [6.705, 6.14, 17.128], [6.505, 3.926, 9.817], [7.622, 9.087, 7.377], [9.193, 7.205, 10.201], [4.16, 0.255, 6.25], [5.475, 5.844, 8.274], [0.595, 4.705, 13.364], [4.175, 7.852, 6.856], [10.364, 5.351, 6.487], [8.543, 8.26, 6.324], [1.026, 4.237, 6.63], [6.872, 4.898, 11.095], [6.747, 6.409, 10.52], [4.233, 2.712, 5.106], [8.624, 1.828, 11.913], [5.255, 3.833, 5.721], [6.816, 2.66, 17.37], [6.788, 0.779, 22.904], [4.792, 2.452, 18.52], [6.791, 4.278, 22.914], [1.537, 0.777, 22.904], [0.953, 0.826, 17.026], [2.832, 9.519, 22.535], [1.922, 6.973, 16.203], [7.4, 6.257, 18.934], [9.558, 2.526, 21.145], [8.381, 0.785, 19.195], [5.163, 2.452, 13.489], [8.693, 10.218, 16.99], [9.229, 7.778, 22.956], [6.836, 6.025, 20.952], [2.486, 5.066, 16.176], [1.347, 4.975, 18.045], [6.833, 9.528, 20.947], [4.524, 7.937, 17.435], [0.514, 0.667, 19.364], [3.335, 9.614, 17.118], [3.91, 5.862, 17.53], [6.837, 2.535, 20.95], [3.515, 0.561, 14.408], [7.861, 2.882, 19.039], [1.585, 6.023, 20.952], [2.835, 2.522, 22.538], [6.789, 7.78, 22.906], [7.227, 9.614, 18.818], [5.866, 4.068, 19.345], [8.084, 9.525, 22.531], [4.305, 9.521, 21.145], [0.171, 0.776, 21.431], [8.085, 2.524, 22.535], [2.972, 1.247, 18.545], [8.085, 6.025, 22.537], [2.833, 6.02, 22.54], [0.17, 7.775, 21.431], [3.978, 7.772, 22.962], [6.207, 2.82, 15.365], [3.983, 4.271, 22.964], [0.874, 9.315, 15.21], [5.419, 7.773, 21.434], [5.639, 0.795, 19.31], [4.307, 6.023, 21.152], [2.866, 0.955, 16.201], [1.536, 7.772, 22.907], [0.174, 4.276, 21.435], [2.17, 3.032, 16.539], [2.09, 9.765, 18.803], [9.229, 0.773, 22.956], [9.556, 9.527, 21.139], [5.691, 7.79, 19.219], [3.977, 0.767, 22.958], [1.587, 2.532, 20.951], [6.248, 9.213, 17.041], [8.607, 4.681, 19.171], [3.215, 3.742, 19.146], [7.327, 9.746, 15.4], [5.424, 4.275, 21.438], [4.536, 2.058, 16.548], [1.463, 2.699, 18.38], [7.374, 6.201, 14.632], [4.31, 2.525, 21.151], [1.583, 9.523, 20.948], [9.233, 4.274, 22.958], [5.419, 0.773, 21.432], [8.338, 7.978, 19.033], [2.814, 5.744, 19.156], [1.54, 4.275, 22.913], [9.818, 2.571, 18.075], [9.557, 6.025, 21.148], [10.205, 0.472, 10.327], [3.321, 3.17, 11.767], [0.594, 8.044, 16.438], [5.354, 4.639, 15.358], [4.954, 7.238, 15.602], [9.812, 0.75, 17.937], [4.603, 3.515, 12.353], [8.976, 6.827, 14.7], [9.793, 4.386, 11.172], [4.571, 6.197, 11.739], [0.565, 8.782, 18.022], [4.92, 7.591, 12.231], [10.278, 9.726, 13.898], [8.361, 4.666, 11.633], [8.927, 8.602, 14.323], [2.645, 1.96, 11.181], [10.105, 5.96, 13.77], [9.617, 7.072, 16.326], [2.962, 7.848, 19.017], [6.143, 0.726, 14.843]]}, "structure_after_r2SCAN": {"cell_angstrom": [10.5, 10.5, 28.0], "elements": "O O Si O O Si O Si Si O O O Si O O O O O O O O O O Si O O O O O Si Si O Si Si O O O O Si O O O O Si Si O Si Si Si O O Si Si O Si O O O Si O O O Si O Si O O Si O O O Si O O Hf O O O Hf O Hf O O O O O O Hf O O Hf O O O O O Hf O Hf O Hf O Hf O Hf Hf O Hf Hf Hf O Hf O O Hf O O Hf O Hf O Hf O O O O O O O O Hf Hf O Hf O O O O Hf O Hf O O O O O Ge O O Ge Be Ge Be Be O O Ge O O Be O O O O", "tags": "10111001000001111011110001100110010111100010001010000010110100100001101012122121121112211211112112221122221222212121212211221221111211122221121211111111111111111111", "positions_angstrom": [[7.304, 8.67, 11.387], [4.267, 9.809, 8.644], [0.908, 10.076, 11.102], [8.433, 2.652, 14.398], [10.743, 3.013, 13.389], [1.011, 0.326, 6.597], [6.202, 9.382, 6.724], [9.465, 1.974, 13.349], [4.406, 6.244, 7.065], [1.91, 1.123, 5.495], [3.037, 5.492, 7.456], [6.726, 3.792, 5.036], [10.164, 8.204, 6.484], [1.173, 6.539, 9.752], [9.675, 0.429, 14.056], [1.5, 0.573, 12.219], [10.411, 3.038, 10.52], [7.624, 4.59, 7.454], [1.96, 9.279, 10.178], [6.7, 8.678, 13.929], [5.546, 4.731, 12.035], [2.839, 1.143, 10.004], [8.337, 10.475, 7.714], [10.288, 6.881, 9.025], [7.386, 8.302, 8.762], [2.004, 4.123, 9.251], [0.192, 8.919, 12.056], [5.408, 3.419, 7.318], [9.9, 5.67, 8.019], [5.252, 0.843, 13.476], [6.032, 8.672, 12.43], [10.489, 1.35, 7.302], [3.357, 1.663, 6.022], [1.954, 5.281, 10.392], [8.288, 2.269, 6.382], [0.8, 4.913, 11.673], [3.288, 5.671, 11.107], [2.272, 4.72, 14.022], [7.669, 7.644, 10.192], [9.252, 4.658, 5.532], [2.946, 2.609, 7.303], [0.332, 9.541, 5.871], [5.4, 10.195, 12.362], [2.288, 4.052, 7.631], [7.985, 3.82, 6.064], [8.599, 2.178, 9.018], [9.482, 1.778, 10.372], [4.647, 9.438, 7.103], [2.795, 10.296, 9.184], [0.233, 6.815, 5.849], [1.908, 10.267, 7.821], [6.268, 4.406, 8.307], [8.918, 1.454, 7.62], [4.84, 5.424, 5.7], [6.23, 6.051, 15.378], [10.433, 8.205, 8.098], [6.818, 6.392, 16.872], [6.486, 3.856, 9.793], [7.622, 9.087, 7.377], [9.213, 7.151, 10.2], [4.16, 0.255, 6.25], [5.475, 5.844, 8.274], [0.884, 4.51, 13.264], [4.175, 7.852, 6.856], [10.364, 5.351, 6.487], [8.543, 8.26, 6.324], [1.026, 4.237, 6.63], [6.891, 4.816, 11.055], [6.795, 6.322, 10.47], [4.233, 2.712, 5.106], [8.802, 1.645, 11.902], [5.255, 3.833, 5.721], [7.237, 2.754, 17.097], [7.337, 0.875, 22.633], [5.26, 2.533, 18.27], [7.34, 4.374, 22.643], [2.086, 0.873, 22.634], [1.369, 0.636, 16.715], [3.381, 9.615, 22.265], [2.046, 6.43, 16.326], [7.815, 6.322, 18.625], [10.107, 2.622, 20.874], [8.88, 0.833, 18.951], [5.637, 2.429, 13.237], [9.088, 10.173, 16.796], [9.778, 7.874, 22.686], [7.385, 6.121, 20.682], [3.259, 4.929, 15.674], [1.298, 4.715, 18.755], [7.382, 9.624, 20.676], [4.978, 7.884, 17.258], [0.998, 0.758, 19.073], [3.814, 9.637, 16.874], [4.281, 5.837, 17.341], [7.386, 2.631, 20.68], [3.866, 0.658, 14.283], [8.358, 2.944, 18.735], [2.134, 6.119, 20.682], [3.384, 2.618, 22.268], [7.338, 7.876, 22.635], [7.705, 9.69, 18.548], [6.382, 4.157, 19.072], [8.633, 9.621, 22.26], [4.854, 9.617, 20.874], [0.72, 0.872, 21.16], [8.634, 2.62, 22.264], [3.442, 1.291, 18.281], [8.634, 6.121, 22.267], [3.382, 6.116, 22.269], [0.719, 7.871, 21.161], [4.527, 7.868, 22.692], [6.624, 2.765, 15.117], [4.532, 4.367, 22.694], [1.171, 8.786, 14.94], [5.968, 7.869, 21.164], [6.168, 0.883, 19.047], [4.856, 6.119, 20.881], [3.285, 1.049, 16.088], [2.085, 7.868, 22.637], [0.722, 4.372, 21.164], [2.54, 3.215, 16.459], [2.507, 9.742, 18.463], [9.778, 0.869, 22.685], [10.105, 9.623, 20.868], [6.162, 7.848, 19.011], [4.526, 0.863, 22.687], [2.136, 2.628, 20.68], [6.658, 9.223, 16.83], [9.014, 4.774, 18.81], [3.763, 3.798, 18.906], [7.705, 9.689, 15.182], [5.973, 4.371, 21.168], [4.948, 2.193, 16.31], [1.86, 2.785, 18.39], [7.597, 5.912, 14.485], [4.858, 2.621, 20.88], [2.132, 9.619, 20.678], [9.782, 4.37, 22.688], [5.968, 0.869, 21.162], [8.765, 8.014, 18.794], [3.124, 5.707, 18.911], [2.089, 4.371, 22.642], [10.237, 2.573, 17.702], [10.106, 6.121, 20.878], [10.256, 0.351, 10.215], [3.444, 2.68, 12.108], [0.855, 7.713, 16.349], [5.482, 4.588, 15.142], [5.027, 7.124, 15.321], [10.252, 0.784, 17.631], [4.69, 3.342, 12.362], [9.191, 6.624, 14.624], [9.792, 4.296, 11.036], [4.595, 6.103, 11.71], [0.979, 8.614, 17.842], [5.022, 7.481, 12.207], [10.615, 9.434, 13.676], [8.381, 4.549, 11.585], [9.169, 8.37, 14.206], [2.656, 1.562, 11.493], [10.357, 5.61, 13.917], [9.755, 6.913, 16.282], [3.453, 7.896, 18.75], [6.506, 0.706, 14.652]]}, "run_times": ["melt and quench of 2 cells with the learned potential PET-MAD, 64 runs (164 atoms): 3,076 to 6,267 s each on 4 vCPUs (AMD EPYC).", "r²SCAN relaxation, 128 runs (164 atoms): 103 to 547 s each on 16 vCPUs (AMD EPYC, Intel Xeon).", "HSE06 single point, 4 runs (164 atoms): 415 to 1,285 s each on 16 vCPUs (AMD EPYC, Intel Xeon)."]}